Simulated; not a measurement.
{"formula": "SrMg2Au2", "space_group": "P4/mmm", "property": "Mössbauer parameters", "of": {"nucleus": "197Au"}, "method": {"name": "r²SCAN", "program": "dft", "known_error": "Those of linear gold(I) were 11 to 38% too small, and those of square-planar gold(III) up to 1.9 mm/s off, most of all where the measured one is near zero."}, "notes": ["Spin–orbit coupling is left out, which can move the gradients at and beside Au. In our tests it moved some heavy elements' by next to nothing, and Bi's in Bi₂Se₃ by over half.", "The line was fitted to shifts from −1.47 to +2.45 mm/s, so one outside that range may be further off."], "caution": "The crystal's structure or ground state is in some doubt; see the notes after the results.", "structure": {"cell": {"a": 4.318, "c": 6.361}, "sites": [["Sr", "1a", 0, 0, 0], ["Mg", "2e", 0, 0.5, 0.5], ["Au", "2h", 0.5, 0.5, 0.2202]], "relaxed_in": "r²SCAN", "starting_structure": "a calculated one from the Alexandria database"}, "values": {"sites": {"Au": {"isomer_shift_mm_per_s": null, "quadrupole_splitting_mm_per_s": -1.75, "Vzz_1e21_V_per_m2": -16.5, "asymmetry": 0, "Vzz_axis": "along c (towards a neighbouring Au)"}}}, "ground_state": {"method": "r²SCAN", "program": "dft", "energy_above_hull_meV_per_atom": 59, "magnetic_order": "none"}, "notes_on_the_results": {"notes": ["The parameters are for atoms at rest. Velocities are for the γ ray of 77.3 keV. The splitting has the sign of eQVzz, for the ground level's tabulated quadrupole moment Q of +547 mb (Stone, IAEA, INDC(NDS)-0833, 2021).", "At Au the isomer shift comes out as +5.83 mm/s.", "By Löwdin's projections in the DFT code, Au's d orbitals hold 9.78 electrons, and dxy + dx²−y² − (dxz + dyz)/2 − dz² is 0.00, with z along the axis of Vzz. These counts move charge from anions to cations, so they compare only between sites with like neighbours, and to about 0.03 electron. A positive imbalance makes Vzz more positive, but uneven p orbitals, which aren't counted, often outweigh it.", "The isomer shift is against a source in Pt, from the density at the nucleus by a straight line that is fitted to the measured shifts of 12 sites. It misses those by nearly a fifth of their range, so the shift isn't given as a value.", "The remaining notes are on the crystal's structure and ground state.", "The crystal lies 59 meV per atom above another structure of this formula, one from OQMD in space group I4/mmm.", "Spin–orbit coupling takes the ground state's density of states at the Fermi level from 0.52 to 0.41 per eV per atom."]}, "run_times": {"this_property": ["r²SCAN single point with electric field gradients (5 atoms, 3,388 k-points): 36 s on 4 vCPUs (Intel Xeon).", "r²SCAN single point with electric field gradients on a coarser k-mesh as a check (5 atoms, 1,620 k-points): 18 s on 4 vCPUs (Intel Xeon).", "r²SCAN single point (5 atoms, 720 k-points): 16 s on 4 vCPUs (Intel Xeon).", "Together these used 4.7 vCPU-minutes."]}}